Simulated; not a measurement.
{"formula": "BaMo2(P2O7)2", "space_group": "C2/c", "property": "a calculation that gave no result", "of": {"calculation": "magnetocrystalline anisotropy", "settings": {"functional": "r2SCAN", "self-consistent": false}}, "method": {"name": "magnetocrystalline anisotropy, for the crystal as relaxed in r²SCAN+U (U = 2.7 eV on Mo)", "program": "dft"}, "notes": ["The remaining notes are on the crystal's structure and ground state.", "The gap in r²SCAN+U may be too narrow, but a U on Mo or W can also open a gap in a crystal that is really a metal.", "r²SCAN+U can choose the wrong magnetic order, or give one to a crystal that really has none."], "caution": "The crystal's structure or ground state is in some doubt; see the notes after the results.", "structure": {"cell": {"a": 10.884, "b": 10.68, "c": 9.871, "beta": 103.68}, "sites": [["Ba", "4c", 0.25, 0.25, 0], ["Mo", "4a", 0, 0, 0], ["Mo", "4e", 0, 0.4507, 0.25], ["P", "8f", 0.055, 0.3086, 0.5588], ["P", "8f", 0.2239, 0.0454, 0.301], ["O", "8f", 0.0154, 0.1783, 0.5937], ["O", "8f", 0.0379, 0.402, 0.9018], ["O", "8f", 0.0632, 0.3193, 0.4093], ["O", "8f", 0.1342, 0.0859, 0.1659], ["O", "8f", 0.1622, 0.0131, 0.4182], ["O", "8f", 0.1851, 0.4405, 0.2125], ["O", "8f", 0.1917, 0.3291, 0.6609]], "relaxed_in": "r²SCAN+U (U = 2.7 eV on Mo)", "starting_structure": "a measured one from the Crystallography Open Database"}, "ground_state": {"method": "r²SCAN+U", "program": "dft", "energy_above_hull_meV_per_atom": 0, "magnetic_order": "ferrimagnetic", "kind_of_order_is_decided_in_this_method": false}, "notes_on_the_results": {"notes": ["The anisotropy is not settled, since second variation couldn't be solved, and self-consistent runs alone aren't made for an order of so low a symmetry. The finest k-mesh has 18 points, with a smearing of 0.05 eV.", "The remaining notes are on the crystal's structure and ground state.", "The magnetic order is undecided, since the lowest states are too close to rank with confidence.", "The gap depends on the order: in r²SCAN+U and on the same k-points, another state, with opposed spins and no net moment, has a gap that is 0.08 eV wider."]}, "run_times": {"this_calculation": ["r²SCAN single point with force-theorem magnetic anisotropy, stopped by an error (42 atoms, 18 k-points, spin-polarised): 79 s on 16 vCPUs (AMD EPYC).", "r²SCAN single point (42 atoms, 18 k-points, spin-polarised): 37 s on 16 vCPUs (AMD EPYC).", "pymatgen, Ewald sums of magnetic dipoles: 1 s on 4 vCPUs (AMD EPYC).", "Together these used 31 vCPU-minutes."]}}